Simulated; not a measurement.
{"series": "Loss of NHMe from MH3(NHMe) as a radical, in the gas", "what_changes": "the central atom, M", "about": "These values are gathered from the members' own records, and the series may have further members that aren't given here. A pair of members is compared in the methods that have both. The methods disagree on it if two put it in opposite orders, each by more than any stated margin, and it's otherwise too close to tell if one is within that margin. Signs are counted likewise. A percentage is null where the mean size is within the margin. Agreement between methods doesn't show that they're right.", "quantities": [{"quantity": "the reaction's enthalpy at 298 K, in kJ/mol", "methods_and_checks": ["Single points, in Gaussian bases, on PBE0-D3(BJ) structures, with shared vibrational and spin–orbit terms. CCSD(T) is in a triple-zeta basis, with MP2's correction to quadruple zeta. A member may never have been made. The check that follows covers only the members that are marked as within it. On 36 measured main-group bond enthalpies (nearly all to H, halogens or alkyls, and none of them to Ga or In), ωB97M-V is off by a mean of 10 kJ/mol (3.1%), and passes the marks that were set beforehand."], "members": [{"member": "SiH3(NHMe)", "ωB97M-V": 402.6, "PBE0-D3(BJ)": 379.7, "r²SCAN-D4": 365.6, "ωB97M(2)": 404.7, "CCSD(T)": 398.0}, {"member": "GeH3(NHMe)", "ωB97M-V": 316.2, "PBE0-D3(BJ)": 307.0, "r²SCAN-D4": 293.3, "ωB97M(2)": 326.9, "CCSD(T)": 323.5}, {"member": "SnH3(NHMe)", "ωB97M-V": 273.8, "PBE0-D3(BJ)": 262.9, "r²SCAN-D4": 250.0, "ωB97M(2)": 282.3, "CCSD(T)": 279.4}], "agreement": {"margin": 4.0, "all methods": {"on_each_member's_sign": {"agree": 3, "disagree": 0}, "on_each_pair's_order": {"agree": 3, "disagree": 0}}, "PBE0-D3(BJ) against ωB97M-V": {"on_each_member's_sign": {"agree": 3, "disagree": 0}, "on_each_pair's_order": {"agree": 3, "disagree": 0}, "mean_difference": -14.3, "mean_absolute_difference_as_percent_of_the_mean_size": 4.3, "mean_absolute_difference_in_changes_between_members_as_percent_of_their_mean_size": 10.6}, "r²SCAN-D4 against ωB97M-V": {"on_each_member's_sign": {"agree": 3, "disagree": 0}, "on_each_pair's_order": {"agree": 3, "disagree": 0}, "mean_difference": -27.9, "mean_absolute_difference_as_percent_of_the_mean_size": 8.4, "mean_absolute_difference_in_changes_between_members_as_percent_of_their_mean_size": 10.9}, "ωB97M(2) against ωB97M-V": {"on_each_member's_sign": {"agree": 3, "disagree": 0}, "on_each_pair's_order": {"agree": 3, "disagree": 0}, "mean_difference": 7.1, "mean_absolute_difference_as_percent_of_the_mean_size": 2.1, "mean_absolute_difference_in_changes_between_members_as_percent_of_their_mean_size": 6.7}, "CCSD(T) against ωB97M-V": {"on_each_member's_sign": {"agree": 3, "disagree": 0}, "on_each_pair's_order": {"agree": 3, "disagree": 0}, "mean_difference": 2.77, "mean_absolute_difference_as_percent_of_the_mean_size": 1.8, "mean_absolute_difference_in_changes_between_members_as_percent_of_their_mean_size": 9.2}}}, {"quantity": "the length of the bond that breaks, in Å", "methods_and_checks": ["Relaxed in PBE0-D3(BJ), in the DFT code. On 33 measured gas-phase bond lengths, PBE0-D3(BJ) is off by a mean of 0.009 Å (0.5%), and passes the marks that were set beforehand."], "members": [{"member": "SiH3(NHMe)", "PBE0-D3(BJ)": 1.716}, {"member": "GeH3(NHMe)", "PBE0-D3(BJ)": 1.834}, {"member": "SnH3(NHMe)", "PBE0-D3(BJ)": 2.03}]}]}